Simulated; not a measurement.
{"formula": "Pd5AgP", "space_group": "P4/mmm", "property": "phonon-limited electrical resistivity", "method": {"name": "Harmonic phonons and their coupling to the electrons by linear response in r²SCAN, without spin–orbit coupling, and then the Boltzmann equation, whose result our own script scales to the converged plasma energy", "program": "dft", "known_error": "In our tests it gave 0.35 to 1.6 times the measured resistivities of 37 compounds, and typically 0.85 times."}, "notes": ["The mesh of phonons stands for a supercell 12 Å wide. The electrons' smearing of 0.4 eV, with which the phonons were calculated, can hide a weak charge-density wave. For the sums over the Fermi surface, the phonons and their coupling were interpolated onto a much denser mesh.", "The resistivity that is given without an axis is the inverse of the conductivity's mean over directions, the mean free path is a mean too, and the plasma energy a root mean square.", "In our tests on 20 superconductors, λ in r²SCAN was typically 1.5 times the value inferred from experiment."], "structure": {"cell": {"a": 3.931, "c": 6.917}, "sites": [["Pd", "1a", 0, 0, 0], ["Pd", "4i", 0, 0.5, 0.2992], ["Ag", "1c", 0.5, 0.5, 0], ["P", "1b", 0, 0, 0.5]], "relaxed_in": "r²SCAN", "starting_structure": "a calculated one from the Materials Project"}, "values": {"resistivity_300K_microohm_cm": 9.7, "resistivity_by_axis_300K_microohm_cm": {"a": 9.1, "c": 11}, "resistivity_rise_300K_percent_per_K": 0.36, "resistivity_77K_microohm_cm": 1.6, "resistivity_of_8nm_wire_along_best_of_three_axes_300K_microohm_cm": 24, "current_weighted_mean_free_path_300K_nm": 15, "drude_lifetime_300K_fs": 20, "electronic_thermal_conductivity_by_wiedemann_franz_300K_W_per_m_K": 76, "plasma_energy_eV": 5.0, "plasma_energy_by_axis_eV": {"a": 5.0, "c": 4.8}, "root_mean_square_fermi_speed_1e6_m_per_s": 0.62, "states_of_both_spins_at_fermi_level_per_eV_per_atom": 0.38, "electron_phonon_coupling_lambda": 0.21, "transport_electron_phonon_coupling": 0.21, "phonon_energy_below_which_half_of_the_transport_coupling_lies_meV": 14, "phonon_energy_below_which_half_of_the_resistivity_at_77K_lies_meV": 12}, "ground_state": {"method": "r²SCAN", "program": "dft", "energy_above_hull_meV_per_atom": 6, "magnetic_order": "none"}, "notes_on_the_results": {"notes": ["In μΩ cm, the resistivity is 1207 times the transport coupling, λ_tr, over the square of the plasma energy in eV, times 0.96 for how fully 300 K excites the phonons, and times 0.98 for the rest: the current favours the states that scatter least, and the bands change within kT of the Fermi level. The rise with temperature and the value at 77 K are by Ziman's formula, which at 77 K lay 10 to 80% above the full Boltzmann equation in our tests.", "The wire is a square one along a, the best of three directions at right angles, whose walls scatter every electron diffusely. Wires in other directions may differ: in our two tests on cubic metals, they gave up to 7% more in NiAl, and about twice as much in ReO₃.", "The mean free path isn't scaled to the converged plasma energy, and its convergence with the mesh for the Fermi surface wasn't checked. With an eighth of the points on the mesh for the Fermi surface, the resistivity comes out 2% higher, and changes by up to 3% along single directions, and the wire's differs by 2%. The full mesh's density of states is within 3% of the converged one. The phonons' own mesh wasn't refined. At q = (0.5, 0, 0), q = (0.5, 0, 0.5), q = (0.5, 0.5, 0) and q = (0.5, 0.5, 0.5) in the reciprocal axes of the cell that is given, where a distortion would double the primitive cell, the phonons are merely interpolated, so an instability there could be missed."]}, "run_times": {"this_property": ["r²SCAN single point, 2 runs (7 atoms): 9 s (96 k-points) and 19 s (810 k-points) on 4 vCPUs (AMD EPYC).", "r²SCAN relaxation (7 atoms, 384 k-points, 4 steps): 14 s on 4 vCPUs (AMD EPYC).", "r²SCAN DFPT electron–phonon coupling with its ground state, Boltzmann resistivity and Eliashberg equations (7 atoms, 486 k-points, 18-point q-mesh, 9,216-point fine k- and q-mesh): 68 min on 60 vCPUs (Intel Xeon).", "Together these used 68 vCPU-hours."]}}